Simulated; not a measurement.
{"formula": "V2O3F3", "space_group": "P1", "property": "magnetic ground state among collinear orders", "method": {"name": "r²SCAN+U (U = 1 eV on V)", "program": "dft", "known_error": "On oxides and halides with a U in our tests, it told rightly whether a magnet has a net moment or is an antiferromagnet in 158 of 184, missed measured ordered moments by 0.3 μB on average, and gave an order to 10 of 11 that really have none. Its competing phases and elements may have used any of our builds. Put on one zero, their energies agreed within 0.13 meV per atom in nine of ten, but about one magnetic run in fifty ended in another state."}, "notes": ["The moments are spins alone, and a site's is that within a sphere whose radius is about 0.4 of its atom's shortest bond.", "A label such as V1 counts that element's sites, in the structure's order.", "A U can give moments to a compound with one d electron that really has none, as it does the metal SrVO₃, and VO₂, whose ions really pair."], "caution": "Some of these results are doubtful; see the notes after them.", "structure": {"cell": {"a": 5.165, "b": 5.154, "c": 12.987, "alpha": 88.94, "beta": 89.8, "gamma": 60.29}, "sites": [["V", "1a", 0, 0, 0], ["V", "1a", 0.0265, 0.9633, 0.5], ["V", "1a", 0.3223, 0.3583, 0.3408], ["V", "1a", 0.391, 0.3447, 0.8275], ["V", "1a", 0.6467, 0.657, 0.1588], ["V", "1a", 0.7209, 0.6298, 0.6685], ["O", "1a", 0.0063, 0.4257, 0.7408], ["O", "1a", 0.1342, 0.2334, 0.4044], ["O", "1a", 0.2675, 0.6532, 0.4074], ["O", "1a", 0.3703, 0.7664, 0.0755], ["O", "1a", 0.4376, 0.5542, 0.7379], ["O", "1a", 0.602, 0.4369, 0.2387], ["O", "1a", 0.6791, 0.249, 0.9039], ["O", "1a", 0.8047, 0.9125, 0.0748], ["O", "1a", 0.9239, 0.7715, 0.5748], ["F", "1a", 0.0437, 0.5648, 0.2374], ["F", "1a", 0.1066, 0.6684, 0.905], ["F", "1a", 0.2523, 0.1045, 0.9066], ["F", "1a", 0.3562, 0.9189, 0.5763], ["F", "1a", 0.4724, 0.996, 0.2381], ["F", "1a", 0.585, 0.9953, 0.7462], ["F", "1a", 0.7001, 0.0843, 0.3995], ["F", "1a", 0.7675, 0.3448, 0.5664], ["F", "1a", 0.9415, 0.3513, 0.0743]], "relaxed_in": "r²SCAN+U (U = 1 eV on V)", "starting_structure": "a calculated one from the Materials Project"}, "values": {"magnetic_order": "antiferromagnetic", "kind_of_order_is_decided_in_this_method": true, "net_moment_μB_per_formula_unit": 0.0, "site_moments_μB": {"V1": [0.66, -0.66], "V2": [0.75, -0.75], "V3": [0.11, -0.11], "V4": [0.23, -0.23], "V5": [0.07, -0.07], "V6": [0.65, -0.65], "O1": [0.12, -0.12], "O3": [0.07, -0.07], "O4": [0.05, -0.05], "O5": [0.09, -0.09], "O7": [0.08, -0.08], "O8": [0.12, -0.12], "O9": [0.14, -0.14]}, "list_of_orders": [{"order": "the ground state's order (spins opposed in none of the V4–V6 pairs at 3.65 Å, all of the V2–V6 pairs at 3.74 Å, all of the V1–V4 pairs at 3.74 Å, all of the V4–V6 pairs at 3.84 Å and half of the V1–V2 pairs at 6.50 Å)", "energy_meV_per_magnetic_atom": -3.0}, {"order": "spins opposed in none of the V4–V6 pairs at 3.65 Å, all of the V2–V6 pairs at 3.74 Å, all of the V1–V4 pairs at 3.74 Å, all of the V4–V6 pairs at 3.84 Å and all of the V1–V2 pairs at 6.50 Å", "energy_meV_per_magnetic_atom": -2.9}, {"order": "spins opposed in all of the V4–V6 pairs at 3.65 Å, none of the V2–V6 pairs at 3.74 Å, all of the V1–V4 pairs at 3.74 Å, none of the V4–V6 pairs at 3.84 Å and none of the V1–V2 pairs at 6.50 Å", "energy_meV_per_magnetic_atom": -0.5}, {"order": "parallel spins", "energy_meV_per_magnetic_atom": 0}]}, "ground_state": {"method": "r²SCAN+U", "program": "dft", "energy_above_hull_meV_per_atom": 16}, "notes_on_the_results": {"notes": ["By their coarse meshes of k-points, the list's energies can be several meV off.", "Another structure of this formula, one built by analogy in space group P-1, is large and not calculated here, and lies about 11 meV per atom below the crystal by learned potentials' estimate. The estimate rests on a structure that a learned potential relaxed, and DFT didn't.", "Spins are parallel out to 3.57 Å, and opposed in all of the V2–V6 pairs at 3.74 Å and in none at 3.80 Å. That leaves out the V atoms with smaller moments. The pairs that O or F bridges at over 140° are V–O–V at 3.42 to 3.65 Å (145 to 167°), all parallel; V–F–V at 3.74 Å (148 to 151°) and 3.84 Å (170°), all opposed; and V–F–V at 3.95 Å (160°), all parallel.", "This is the lowest state found from 33 collinear starts. The list's distances and energies, per magnetic atom, are from rougher runs with fewer k-points, on the structure relaxed from parallel spins. With the full k-points, and relaxed only where that promised a gain, this state lies 3.0 meV per magnetic atom below parallel spins. Relaxing this order promised next to no gain, so its structure is the one to which the parallel start relaxed. The list leaves out further states, from −0.5 up. The atoms that count as magnetic here are half of the V.", "The electrons with a U may settle in several states, and this is the lowest that a search found in this cell."]}}